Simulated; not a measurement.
{"formula": "Ta2MoIr", "space_group": "P4/mmm", "property": "relaxed structure and formation energy", "method": {"name": "r²SCAN", "program": "our DFT code", "known_error": "On alloys and other crystals with few anions or none in our tests, it missed measured formation enthalpies by 0.05 eV per atom and volumes by 1.5% on average. Its competing phases and elements may have used any of our builds. Put on one zero, their energies agreed within 0.13 meV per atom in nine of ten, but about one magnetic run in fifty ended in another state."}, "notes": ["A learned potential took the relaxation's first steps, and DFT finished it. No distortion of lower symmetry was looked for, except any that an order of spins or orbitals brings, so the crystal may be unstable against one.", "The values with spin–orbit coupling rest on a further run, with no atom moved. All the others leave it out. In our tests on six compounds, our DFT code and VASP differed by 0.01 eV per atom on average in the coupling's effect on the formation energy.", "The hull is built from a list of measured and predicted phases of these elements, in the same method. Most of those were relaxed by a learned potential and then loosely by DFT, which in a few left the potential's cell as it was.", "In our tests the cohesive energies of 22 transition metals missed by 0.4 eV per atom on average, and a compound carries its elements' errors in proportion.", "The states at the Fermi level are averaged over about 0.1 eV.", "The formation energy is relative to bcc Ta, bcc Mo and fcc Ir."], "values": {"formation_energy_eV_per_atom": -0.452, "energy_above_hull_meV_per_atom": 23, "cohesive_energy_eV_per_atom": 7.62, "band_gap_eV": 0.0, "states_at_fermi_level_per_eV_per_atom": 0.52, "unenhanced_sommerfeld_coefficient_mJ_per_K2_per_mol_of_atoms": 1.22, "density_g_per_cm3": 16.53, "volume_Å3_per_atom": 16.33, "magnetic_order": "none", "formation_energy_with_spin_orbit_eV_per_atom": -0.467, "band_gap_with_spin_orbit_eV": 0.0, "states_at_fermi_level_with_spin_orbit_per_eV_per_atom": 0.52, "dimensions_of_bonding": 3, "is_polar": false, "nearest_neighbours_Å": {"Ta–Ir": 2.77, "Ta–Mo": 2.77}, "neighbours": {"Ta": "4 Mo at 2.77 Å, 4 Ir at 2.77 Å and 6 Ta (4 at 3.14 and 2 at 3.31 Å)", "Mo": "8 Ta at 2.77 Å, 4 Ir at 3.14 Å and 2 Mo at 3.31 Å", "Ir": "8 Ta at 2.77 Å and 4 Mo at 3.14 Å"}, "shortest_distances_of_other_pairs_Å": {"Ir–Ir": 3.31}, "lowest_mixture_of_other_formulas": [{"formula": "Ta3Mo2Ir", "space_group": "Cmmm", "share_of_atoms": 0.75, "formation_energy_eV_per_atom": -0.417, "structure_is_by_analogy": true}, {"formula": "TaIr", "space_group": "Cmcm", "share_of_atoms": 0.25, "formation_energy_eV_per_atom": -0.652, "structure_is_by_analogy": true}], "energy_above_that_mixture_meV_per_atom": 23}, "structure": {"cell": {"a": 4.445, "c": 3.305}, "sites": [["Ta", "2e", 0, 0.5, 0.5], ["Mo", "1a", 0, 0, 0], ["Ir", "1c", 0.5, 0.5, 0]], "relaxed_in": "r²SCAN", "before_relaxation": {"source": "a calculated one from the Alexandria database", "space_group": "P4/mmm", "cell": {"a": 4.463, "c": 3.331}, "sites": [["Ta", "2e", 0, 0.5, 0.5], ["Mo", "1a", 0, 0, 0], ["Ir", "1c", 0.5, 0.5, 0]]}}, "notes_on_the_results": {"notes": ["The TaIr in the mixture lies 11 meV per atom below a measured form, which is in space group Pmma (COD 1523600).", "Another structure of this formula, one from the Materials Project in space group Fm-3m, lies 8 meV per atom above the crystal.", "No lower state came from starting with parallel or opposed spins."]}, "run_times": {"relaxation_and_ground_state": ["The learned potential PET-MAD, first guess at the structure, which DFT may not use (4 atoms): 14 s on 4 vCPUs (AMD EPYC).", "Our DFT code, r²SCAN single point, 10 runs: from 5 s (4 atoms, 512 k-points, light settings) to 35 s (8 atoms, 256 k-points, spin-polarised, light settings) on 4 vCPUs (Intel Xeon), summing to 2.4 min.", "Our DFT code, r²SCAN relaxation (4 atoms, 588 k-points, 5 steps): 7 s on 4 vCPUs (AMD EPYC).", "Our DFT code, r²SCAN relaxation (4 atoms, 3,146 k-points, 4 steps): 11 s on 16 vCPUs (AMD EPYC).", "Our DFT code, r²SCAN single point with band energies (4 atoms, 686 k-points, bands at 312 k-points): 9 s on 4 vCPUs (AMD EPYC).", "Our DFT code, r²SCAN single point with density of states (4 atoms, 2,873 k-points): 34 s on 4 vCPUs (Intel Xeon).", "Our DFT code, r²SCAN+SOC single point with density of states (4 atoms, 2,873 k-points): 32 s on 16 vCPUs (Intel Xeon).", "Together these used 25 vCPU-minutes."]}}